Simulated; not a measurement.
{"formula": "ScIr2B2", "space_group": "I4/mmm", "property": "Mössbauer parameters", "of": {"nucleus": "193Ir"}, "method": {"name": "r²SCAN", "program": "dft", "known_error": "These runs use's own PAW data, which differ from the ground state's."}, "notes": ["Spin–orbit coupling is left out, which can move the gradients at and beside Ir. In our tests it moved some heavy elements' by next to nothing, and Bi's in Bi₂Se₃ by over half."], "caution": "The crystal's structure or ground state is in some doubt; see the notes after the results.", "structure": {"cell": {"a": 3.816, "c": 8.455}, "sites": [["Sc", "2a", 0, 0, 0], ["Ir", "4d", 0, 0.5, 0.25], ["B", "4e", 0, 0, 0.383]], "relaxed_in": "r²SCAN", "starting_structure": "a calculated one, made by putting other elements into a structure from the Materials Project or the Crystallography Open Database and relaxing it with the learned potential PET-OMat"}, "values": {"sites": {"Ir": {"isomer_shift_mm_per_s": 0.51, "quadrupole_splitting_mm_per_s": 3.99, "Vzz_1e21_V_per_m2": 25.9, "asymmetry": 0, "Vzz_axis": "along c"}}}, "ground_state": {"method": "r²SCAN", "program": "dft", "energy_above_hull_meV_per_atom": 47, "magnetic_order": "none"}, "notes_on_the_results": {"notes": ["The parameters are for atoms at rest. Velocities are for the γ ray of 73 keV. The splitting has the sign of eQVzz, for the ground level's tabulated quadrupole moment Q of +751 mb (Stone, IAEA, INDC(NDS)-0833, 2021).", "By Löwdin's projections in the DFT code, Ir's d orbitals hold 7.88 electrons, and dxy + dx²−y² − (dxz + dyz)/2 − dz² is −0.21, with z along the axis of Vzz. These counts move charge from anions to cations, so they compare only between sites with like neighbours, and to about 0.03 electron. A positive imbalance makes Vzz more positive, but uneven p orbitals, which aren't counted, often outweigh it.", "The isomer shift is against Ir metal, from the density at the nucleus by a straight line that is fitted to the measured shifts of 7 sites. So few sites make the known error itself unsure, and five of them are complex ions, which we calculated in salts of our own choice.", "The remaining notes are on the crystal's structure and ground state.", "Learned potentials relaxed some other structures of this formula and put them higher, and DFT didn't calculate them, so one may still be lower."]}, "run_times": {"this_property": ["r²SCAN single point with electric field gradients (5 atoms, 6,615 k-points): 2.1 min on 4 vCPUs (Intel Xeon).", "r²SCAN single point with electric field gradients on a coarser k-mesh as a check (5 atoms, 3,200 k-points): 21 s on 4 vCPUs (Intel Xeon).", "r²SCAN single point (5 atoms, 1,600 k-points): 10 s on 4 vCPUs (AMD EPYC).", "Together these used 11 vCPU-minutes."]}}